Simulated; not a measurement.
{"formula": "K3In(AsO4)2", "space_group": "C2/m", "property": "band gap", "method": {"name": "HSE06, without phonons or spin–orbit coupling, but for the values that name the coupling", "program": "dft", "known_error": "In our tests on crystals other than halides to which it gave 4 to 6 eV, HSE06 missed 14 measured band gaps by 0.4 eV on average, nearly always too narrow, and 28 edges of absorption by as much, either way."}, "notes": ["Coordinates of k are in the reciprocal axes of the conventional cell."], "values": {"band_gap_eV": 4.62, "gap_type": "indirect", "valence_top_at": "zone-boundary point k = (1, 0, 0)", "conduction_bottom_at": "Γ", "least_direct_gap_eV": 4.94, "least_direct_gap_at": "Γ", "band_gap_with_spin_orbit_eV": 4.62}, "structure": {"cell": {"a": 9.386, "b": 5.705, "c": 7.985, "beta": 89.91}, "sites": [["K", "2a", 0, 0, 0], ["K", "4i", 0.3041, 0, 0.7822], ["In", "2c", 0, 0, 0.5], ["As", "4i", 0.3475, 0, 0.2974], ["O", "4i", 0.227, 0, 0.4535], ["O", "4i", 0.269, 0, 0.1104], ["O", "8j", 0.0441, 0.2589, 0.6931]], "relaxed_in": "r²SCAN", "starting_structure": "a calculated one, made by putting other elements into a structure from the Materials Project or the Crystallography Open Database and relaxing it with the learned potential PET-OMat"}, "ground_state": {"method": "r²SCAN", "program": "dft", "energy_above_hull_meV_per_atom": 0, "band_gap_eV": 3.5, "magnetic_order": "none"}, "notes_on_the_results": {"notes": ["Spin–orbit coupling doesn't change the gap in r²SCAN on this structure, and so is taken not to change HSE06's."]}, "run_times": {"this_property": ["HSE06 single point with band energies (14 atoms, 24 k-points, bands at 2 k-points): 16 s on 16 vCPUs (Intel Xeon).", "r²SCAN+SOC single point with band energies (14 atoms, 48 k-points, with a search for the band edges over many further k-points): 15 s on 16 vCPUs (Intel Xeon).", "Together these used 8.3 vCPU-minutes.", "Of these, the runs added for a study of the band edges with spin–orbit coupling (methods run: r²SCAN+SOC) used 4.0 vCPU-minutes.", "A calculation may also rest on runs that weren't added for it."]}}